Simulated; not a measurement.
{"formula": "Ba3Rh2MoO9", "space_group": "P6_3/mmc", "property": "band gap", "method": {"name": "HSE06, without phonons or spin–orbit coupling, but for the values that name the coupling", "program": "dft"}, "structure": {"cell": {"a": 5.721, "c": 14.302}, "sites": [["Ba", "2b", 0, 0, 0.25], ["Ba", "4f", "1/3", "2/3", 0.0971], ["Rh", "4f", "1/3", "2/3", 0.6561], ["Mo", "2a", 0, 0, 0], ["O", "6h", 0.515, 0.03, 0.25], ["O", "12k", 0.1592, 0.3184, 0.5768]], "relaxed_in": "r²SCAN", "starting_structure": "a guess, made by putting other elements into another crystal's structure, and relaxing or resizing it with learned potentials"}, "values": {"band_gap_eV": 2.41, "gap_type": "direct", "valence_top_at": "M", "conduction_bottom_at": "M", "least_direct_gap_eV": 2.41, "band_gap_with_spin_orbit_eV": 2.36}, "ground_state": {"method": "r²SCAN", "program": "dft", "energy_above_hull_meV_per_atom": 0, "band_gap_eV": 1.46, "magnetic_order": "none"}, "notes_on_the_results": {"notes": ["The gap with spin–orbit coupling is HSE06's, less the 0.05 eV that the coupling takes from the gap in r²SCAN on this structure."], "on_the_method": {"known_error": "In our tests on 13 compounds of Ru, Rh or Os without moments, to which it gave under 2.3 eV, HSE06's gap was always wider than the measured one, by 0.35 eV on average."}}, "run_times": {"this_property": ["HSE06 single point with band energies (30 atoms, 50 k-points, bands at 4 k-points): 78 s on 16 vCPUs (AMD EPYC).", "r²SCAN+SOC single point with band energies (30 atoms, 32 k-points, with a search for the band edges over many further k-points): 23 s on 16 vCPUs (AMD EPYC).", "Together these used 27 vCPU-minutes.", "Of these, the runs added for a study of the band edges with spin–orbit coupling (methods run: r²SCAN+SOC) used 6.1 vCPU-minutes.", "A calculation may also rest on runs that weren't added for it."]}}